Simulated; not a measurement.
{"formula": "Mg2CoGa8", "space_group": "P4/mmm", "property": "electric field gradients and quadrupole couplings", "method": {"name": "r²SCAN", "program": "dft", "known_error": "In our tests on 74 crystals, 83 quadrupole couplings of various elements lay typically 10% from the measured ones, and within 25% four times in five, though small ones can be far off."}, "notes": ["The gradients are for atoms at rest. Vzz is the tensor's principal value of largest size. A coupling is the size of eQVzz/h, for the isotope's tabulated quadrupole moment Q (Stone, IAEA, INDC(NDS)-0833, 2021). A site's number counts its element's sites in the structure's order.", "The remaining notes are on the crystal's structure and ground state.", "r²SCAN puts the magnetic metals Cr, Fe and Co too low in energy beside many of their compounds, so one that has been made can seem unstable, most of all where that element is among its competing phases."], "caution": "Some of these results are doubtful; see the notes after them.", "structure": {"cell": {"a": 4.106, "c": 10.839}, "sites": [["Mg", "2g", 0, 0, 0.3058], ["Co", "1a", 0, 0, 0], ["Ga", "2e", 0, 0.5, 0.5], ["Ga", "2h", 0.5, 0.5, 0.3039], ["Ga", "4i", 0, 0.5, 0.1204]], "relaxed_in": "r²SCAN", "starting_structure": "a calculated one from the Alexandria database"}, "values": {"sites": {"Mg": {"Vzz_1e21_V_per_m2": 0.31, "asymmetry": 0.0, "isotope": "25Mg", "quadrupole_coupling_size_MHz": 1.51, "highest_NQR_line_MHz": 0.453}, "Co": {"Vzz_1e21_V_per_m2": null}, "Ga1": {"Vzz_1e21_V_per_m2": -2.06, "asymmetry": 0.56, "Vzz_axis": "at right angles to c", "isotope": "69Ga", "quadrupole_coupling_size_MHz": 8.53, "highest_NQR_line_MHz": 4.49}, "Ga2": {"Vzz_1e21_V_per_m2": 1.48, "asymmetry": 0.0, "Vzz_axis": "along c", "isotope": "69Ga", "quadrupole_coupling_size_MHz": 6.1, "highest_NQR_line_MHz": 3.05}, "Ga3": {"Vzz_1e21_V_per_m2": 9.82, "asymmetry": 0.81, "Vzz_axis": "at right angles to c", "isotope": "69Ga", "quadrupole_coupling_size_MHz": 40.6, "highest_NQR_line_MHz": 22.4}}}, "ground_state": {"method": "r²SCAN", "program": "dft", "energy_above_hull_meV_per_atom": 76, "magnetic_order": "none"}, "notes_on_the_results": {"notes": ["In 10²¹ V/m², Vzz comes out as +1.04 (asymmetry 0.00) at Co. That isn't given as a value, since it changes much with the k-points.", "At Ga1, a coarser mesh of k-points changes the gradient by 20%.", "At Ga2, a coarser mesh of k-points changes the gradient by 6%.", "By Löwdin's projections, Ga1's p orbital along the axis of Vzz holds 0.80 electrons, and the two across it 0.68 each on average; Ga2's p orbital along the axis of Vzz holds 0.68 electrons, and the two across it 0.83 each on average; Ga3's p orbital along the axis of Vzz holds 0.58 electrons, and the two across it 0.82 each on average. These counts move charge from anions to cations, so they compare only between sites with like neighbours, and to about 0.03 electron. In our tests such counts followed large changes of a gradient, but not always those of about 10%.", "At Mg, a coarser mesh of k-points may change the gradient by up to a quarter, or by 0.04 × 10²¹ V/m² where it is small.", "Where the asymmetry is near 1, Vzz's sign and axis say little."]}, "run_times": {"this_property": ["r²SCAN single point with electric field gradients (11 atoms, 968 k-points): 10 s on 16 vCPUs (AMD EPYC).", "r²SCAN single point with electric field gradients (11 atoms, 486 k-points): 21 s on 4 vCPUs (AMD EPYC).", "r²SCAN single point (11 atoms, 486 k-points): 28 s on 4 vCPUs (AMD EPYC).", "Together these used 5.9 vCPU-minutes."]}}